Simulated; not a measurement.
{"formula": "La8PtAu2", "space_group": "C2/m", "property": "Bader charges", "method": {"name": "r²SCAN, with Bader's analysis of the density", "program": "our DFT code", "known_error": "In our tests on over 100 crystals, our DFT code's and VASP's mean charges of an element differed by 0.01 e in the median, and by about 0.3 e at most, in perchlorates, where our DFT code's match a calculation with all the electrons."}, "notes": ["Sites are numbered by element in the order of the structure's list, and are given only where an element's atoms differ by 0.05 e or more.", "A Bader charge is not an oxidation state: in a salt it's usually smaller, and in an alloy it also counts how the atoms share the space.", "Our own script averages the atoms' charges, and gives any maximum of the density on a bond between two like atoms of a non-metal or metalloid to those atoms.", "Electrons between the atoms, as in an electride, count as an atom's unless the density has a maximum there.", "The values leave out spin–orbit coupling."], "values": {"mean_charges_e": {"La": 0.82, "Pt": -2.34, "Au": -2.1}, "charges_of_unlike_sites_e": {"La1": 0.62, "La2": 1.12, "La3": 0.62, "La4": 0.91}, "mean_basin_volumes_Å3": {"La": 28.8, "Pt": 37.1, "Au": 36.1}}, "structure": {"cell": {"a": 19.336, "b": 5.26, "c": 7.059, "beta": 108.97}, "sites": [["La", "4i", 0.0899, 0, 0.4623], ["La", "4i", 0.1696, 0, 0.0126], ["La", "4i", 0.2966, 0, 0.6525], ["La", "4i", 0.4777, 0, 0.2022], ["Pt", "2a", 0, 0, 0], ["Au", "4i", 0.3296, 0, 0.2562]], "relaxed_in": "r²SCAN", "starting_structure": "a calculated one from the Alexandria database"}, "ground_state": {"method": "r²SCAN", "program": "our DFT code", "energy_above_hull_meV_per_atom": 38, "magnetic_order": "none"}, "run_times": {"this_property": ["Our DFT code, r²SCAN single point with Bader charges (11 atoms, 288 k-points): 19 s on 16 vCPUs (AMD EPYC)."]}}